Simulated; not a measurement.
{"formula": "SrBi2Nb2O9", "space_group": "Cmc2_1", "property": "relaxed structure and ground state", "method": {"name": "r²SCAN", "program": "VASP 6.6.1", "in_general": "The crystal is relaxed with density functional theory in VASP, a plane-wave PAW code, using r²SCAN, a meta-GGA functional, with spin. DFT starts from a learned potential's guess (PET-MAD or PET-OMat) where that lies near the starting structure, and from the starting structure too where the guess goes far. A few collinear magnetic orders are tried wherever a moment survives, and the relaxation keeps the starting symmetry unless such an order lowers it. All this is at 0 K, for perfectly ordered crystals, without zero-point energy, spin–orbit coupling, a Hubbard U or long-range dispersion forces. VASP gives the energies, forces and stresses, and our own optimiser moves the atoms and the cell, with the stress corrected for the finite cutoff.", "caveats": ["Spin–orbit coupling, which is left out, may narrow this gap. In our tests on 266 insulators with bismuth, pooled over methods from PBE and r²SCAN to hybrids and G₀W₀, it took 0.45 eV off the gap in the median, and up to 1.7."]}, "values": {"volume_Å3_per_atom": 13.9, "density_g_per_cm3": 7.13, "formation_energy_eV_per_atom": -2.502, "cohesive_energy_eV_per_atom": 5.67, "band_gap_eV": 2.8, "least_direct_gap_eV": 2.8, "magnetic_order": "none"}, "structure": {"cell": {"a": 24.984, "b": 5.573, "c": 5.59}, "sites": [["Sr", "4a", 0, 0.25, 0], ["Bi", "8b", 0.1997, 0.2192, 0.0766], ["Nb", "8b", 0.0835, 0.2504, 0.4964], ["O", "4a", 0, 0.2973, 0.4635], ["O", "8b", 0.0675, 0.0189, 0.7379], ["O", "8b", 0.0848, 0.4753, 0.1986], ["O", "8b", 0.1567, 0.183, 0.4614], ["O", "8b", 0.2499, 0.4801, 0.283]], "relaxed_in": "r²SCAN", "starting_structure": "a calculated one from the Materials Project", "before_relaxation": {"space_group": "Cmc2_1", "cell": {"a": 25.405, "b": 5.648, "c": 5.688}, "sites": [["Sr", "4a", 0, 0.2484, 0], ["Bi", "8b", 0.2003, 0.2138, 0.0822], ["Nb", "8b", 0.0827, 0.2513, 0.4919], ["O", "4a", 0, 0.3065, 0.4506], ["O", "8b", 0.0653, 0.0242, 0.7326], ["O", "8b", 0.0863, 0.471, 0.1856], ["O", "8b", 0.1551, 0.1689, 0.4544], ["O", "8b", 0.2493, 0.4784, 0.291]]}}, "notes_on_the_results": {"notes": ["Relaxed SrBi₂Nb₂O₉: space group Cmc2_1, 28 atoms in the primitive cell, 13.90 Å³ per atom, 7.13 g/cm³", "Neighbours: Sr has 12 O at 2.53 to 3.11 Å [distorted SrO₁₂ cuboctahedron]. Bi has 6 O at 2.16 to 2.66 Å. Nb has 6 O at 1.88 to 2.12 Å [NbO₆ octahedron, uneven bonds, angles 81 to 102°]. O1 has 2 Nb at 2.11 Å (163° apart) and 4 Sr (2 at 2.53 to 2.60 and 2 at 3.01 to 3.06 Å). O2 has 2 Nb at 1.91 and 2.12 Å (157° apart) and 2 Sr at 2.58 and 2.62 Å. O3 has 2 Nb at 1.90 and 2.08 Å (163° apart) and 2 Sr at 2.70 and 3.11 Å. O4 has 1 Nb at 1.88 Å and 2 Bi at 2.41 and 2.57 Å. O5 has 4 Bi (3 at 2.16 to 2.35 and 1 at 2.66 Å). The shortest Sr–Nb distance is 3.47 Å, Bi–Bi 3.71 Å, Bi–Nb 3.74 Å, Nb–Nb 3.94 Å and Sr–Sr 3.95 Å.", "Formation energy: −2.502 eV per atom, from fcc Sr (space group Fm-3m, ferromagnetic in r²SCAN, unlike the real metal; the moments lower it by about 8 meV per atom), rhombohedral Bi (space group R-3m), bcc Nb (space group Im-3m) and O₂ molecules.", "Magnetism: no moments survive from a start with parallel spins.", "Band gap (r²SCAN): 2.80 eV, direct, at the zone-boundary point k = (1, 0, 0). The conduction bands are as low at Γ, to within 0.01 eV. Spin–orbit coupling, which is left out, may narrow this gap. In our tests on 266 insulators with bismuth, pooled over methods from PBE and r²SCAN to hybrids and G₀W₀, it took 0.45 eV off the gap in the median, and up to 1.7. Here k is in the reciprocal axes of the conventional cell."]}, "run_times": {"this_calculation": ["The learned potential PET-MAD, first guess at the structure, which DFT may not use (28 atoms): 14 s on 4 vCPUs (AMD EPYC).", "VASP, r²SCAN single point (28 atoms, 20 k-points, spin-polarised, light settings): 15 min on 4 vCPUs (Intel Xeon).", "VASP, r²SCAN single point (28 atoms, 60 k-points): 8.8 min on 16 vCPUs (AMD EPYC).", "The learned potential PET-OMat, finite-difference Hessian to precondition DFT's relaxation (28 atoms): 15 s on 4 vCPUs (AMD EPYC).", "VASP, r²SCAN relaxation (28 atoms, 20 k-points, 5 steps): 12 min on 16 vCPUs (Intel Xeon).", "VASP, r²SCAN single point with band energies (28 atoms, 36 k-points, bands at 53 k-points): 12 min on 16 vCPUs (Intel Xeon).", "Together these used 9.7 vCPU-hours."]}}